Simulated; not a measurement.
{"formula": "LiHfNiGa", "space_group": "F-43m", "property": "spin–orbit splittings at the band edges", "method": {"name": "r²SCAN with spin–orbit coupling", "program": "dft", "known_error": "In our tests on 11 semiconductors with no atom heavier than tellurium, r²SCAN's split-off energies were typically 5% under the measured ones (in Carrier and Wei, arXiv:cond-mat/0403409), while its gaps are usually too narrow, and its spin splittings have had only one test against measurement (Sakano et al., arXiv:1205.3005)."}, "notes": ["The bands, and so the gap, were made self-consistent with spin–orbit coupling, with no atom moved.", "Coordinates of k are in the reciprocal axes of the conventional cell.", "The remaining notes are on the crystal's structure and ground state.", "In an intermetallic compound, boride, carbide or silicide of a transition metal, the gap in r²SCAN can be too wide as well as too narrow."], "structure": {"cell": {"a": 6.034}, "sites": [["Li", "4a", 0, 0, 0], ["Hf", "4c", 0.25, 0.25, 0.25], ["Ni", "4b", 0.5, 0.5, 0.5], ["Ga", "4d", 0.75, 0.75, 0.75]], "relaxed_in": "r²SCAN", "starting_structure": "a calculated one from the Alexandria database"}, "values": {"r²SCAN_gap_without_the_coupling_eV": 0.96, "r²SCAN_gap_with_the_coupling_eV": 0.91, "valence_top_at": "near k = (0.32, 0.32, 0)", "conduction_bottom_at": "near k = (0.89, 0, 0)", "valence_spin_splitting_meV": 89, "conduction_spin_splitting_meV": 0}, "ground_state": {"method": "r²SCAN", "program": "dft", "energy_above_hull_meV_per_atom": 0, "magnetic_order": "none"}, "notes_on_the_results": {"notes": ["Without the coupling, neither edge is a threefold level that lies clear of the other bands, so no split-off energy is given.", "Spins at the valence edge: the band's two branches lie 89 meV apart. The edge is a valley away from the k-points at which time reversal makes them meet, so it has no linear coefficient.", "Spins at the conduction edge: the band's two branches lie within 1 meV of each other. The edge lies 0.116 Å⁻¹ from X, where time reversal makes them meet, and 2.1 meV lower than the band there. That is more than the splitting, so the edge has been moved by something else, and no linear coefficient describes it. Close to X the band's branches part by 2αk, with α of 0.06 eV Å across [1 0 0] and next to nothing along it, which doesn't count as the edge's."]}, "run_times": {"this_property": ["r²SCAN+SOC single point with band energies (4 atoms, 6×6×6 k-mesh, with a search for the band edges over many further k-points): 17 s on 4 vCPUs (Intel Xeon)."]}}